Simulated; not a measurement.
{"formula": "NaTlInCl6", "space_group": "P-31c", "property": "Bader charges", "method": {"name": "r²SCAN+rVV10, with Bader's analysis of the density", "program": "our DFT code", "known_error": "In our tests on over 100 crystals, our DFT code's and VASP's mean charges of an element differed by 0.01 e in the median, and by about 0.3 e at most, in perchlorates, where our DFT code's match a calculation with all the electrons."}, "notes": ["A Bader charge is not an oxidation state: in a salt it's usually smaller, and in an alloy it also counts how the atoms share the space.", "Our own script averages the atoms' charges, and gives any maximum of the density on a bond between two like atoms of a non-metal or metalloid to those atoms.", "The values leave out spin–orbit coupling.", "The remaining notes are on the crystal's structure and ground state.", "r²SCAN+rVV10 can choose the wrong magnetic order, or give one to a crystal that really has none."], "caution": "The crystal's structure or ground state is in some doubt; see the notes after the results.", "structure": {"cell": {"a": 6.833, "c": 11.849}, "sites": [["Na", "2b", 0, 0, 0], ["Tl", "2c", "1/3", "2/3", 0.25], ["In", "2d", "2/3", "1/3", 0.25], ["Cl", "12i", 0.0334, 0.3644, 0.6256]], "relaxed_in": "r²SCAN+rVV10", "starting_structure": "a calculated one from the Alexandria database"}, "values": {"mean_charges_e": {"Na": 0.89, "Tl": 1.06, "In": 1.75, "Cl": -0.62}, "mean_basin_volumes_Å3": {"Na": 9.6, "Tl": 23.4, "In": 13.5, "Cl": 31.9}}, "ground_state": {"method": "r²SCAN+rVV10", "program": "our DFT code", "energy_above_hull_meV_per_atom": 75, "magnetic_order": "antiferromagnetic", "kind_of_order_is_decided_in_this_method": false}, "notes_on_the_results": {"notes": ["The remaining notes are on the crystal's structure and ground state.", "The magnetic order is undecided, since the lowest states are too close to rank with confidence.", "The gap depends on the order: in r²SCAN+rVV10 and on the same k-points, another state, with a net moment of 1.0 μB per formula unit, has a gap that is 0.15 eV narrower.", "In r²SCAN+rVV10, a gap as narrow as this crystal's is often half the real one, or less.", "By the formula's charges, its Tl has a partly filled s shell, so in the real crystal those ions may split into two valences, and have no moments. In our tests the lowest forms of BaBiO₃, SrBiO₃ and BiO₂ had two Bi sites and no moments."]}, "run_times": {"this_property": ["Our DFT code, r²SCAN+rVV10 single point with Bader charges (18 atoms, 96 k-points, spin-polarised): 48 s on 16 vCPUs (Intel Xeon)."]}}